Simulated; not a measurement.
{"formula": "Ca2MgZn4In3", "space_group": "P-4m2", "property": "relaxed structure and formation energy", "method": {"name": "r²SCAN", "program": "dft", "known_error": "On alloys and other crystals with few anions or none in our tests, it missed measured formation enthalpies by 0.05 eV per atom and volumes by 1.5% on average. Its competing phases and elements may have used any of our builds. Put on one zero, their energies agreed within 0.13 meV per atom in nine of ten, but about one magnetic run in fifty ended in another state."}, "notes": ["A learned potential took the relaxation's first steps, and DFT finished it. No distortion of lower symmetry was looked for, except any that an order of spins or orbitals brings, so the crystal may be unstable against one.", "The hull is built from a list of measured and predicted phases of these elements, in the same method. Most of those were relaxed by a learned potential and then loosely by DFT, which in a few left the potential's cell as it was.", "The states at the Fermi level are averaged over about 0.1 eV.", "A label such as Zn1 counts that element's sites, in the structure's order.", "Our list of phases has no other structure of this formula, so none was compared."], "structure": {"cell": {"a": 4.381, "c": 11.673}, "sites": [["Ca", "2g", 0, 0.5, 0.2541], ["Mg", "1a", 0, 0, 0], ["Zn", "1c", 0.5, 0.5, 0.5], ["Zn", "1d", 0, 0, 0.5], ["Zn", "2g", 0, 0.5, 0.8587], ["In", "1b", 0.5, 0.5, 0], ["In", "2g", 0, 0.5, 0.6359]], "relaxed_in": "r²SCAN", "before_relaxation": {"source": "a calculated one from the Alexandria database", "space_group": "P-4m2", "cell": {"a": 4.468, "c": 11.613}, "sites": [["Ca", "2g", 0, 0.5, 0.2569], ["Mg", "1a", 0, 0, 0], ["Zn", "1c", 0.5, 0.5, 0.5], ["Zn", "1d", 0, 0, 0.5], ["Zn", "2g", 0, 0.5, 0.8609], ["In", "1b", 0.5, 0.5, 0], ["In", "2g", 0, 0.5, 0.6346]]}}, "values": {"formation_energy_eV_per_atom": -0.295, "energy_above_hull_meV_per_atom": 97, "cohesive_energy_eV_per_atom": 2.19, "band_gap_eV": 0.0, "states_at_fermi_level_per_eV_per_atom": 0.4, "unenhanced_sommerfeld_coefficient_mJ_per_K2_per_mol_of_atoms": 0.95, "density_g_per_cm3": 5.27, "volume_Å3_per_atom": 22.4, "magnetic_order": "none", "dimensions_of_bonding": 3, "is_polar": false, "nearest_neighbours_Å": {"Zn–In": 2.6, "Mg–Zn": 2.74, "Ca–In": 3.35}, "neighbours": {"Ca": "6 In (4 at 3.35 and 2 at 3.69 Å), 8 Zn (4 at 3.37 and 4 at 3.61 Å) and 2 Mg at 3.69 Å", "Mg": "4 Zn at 2.74 Å, 4 In at 3.10 Å and 4 Ca at 3.69 Å [distorted cuboctahedron]", "Zn1 and Zn2": "4 In at 2.70 Å, 4 Zn at 3.10 Å and 4 Ca at 3.61 Å [distorted cuboctahedron]", "Zn3": "3 In (1 at 2.60 and 2 at 2.74 Å), 2 Mg at 2.74 Å and 4 Ca at 3.37 Å", "In1": "4 Zn at 2.74 Å, 4 Mg at 3.10 Å and 4 Ca at 3.69 Å [distorted cuboctahedron]", "In2": "5 Zn (1 at 2.60 and 4 at 2.70 Å) and 4 Ca at 3.35 Å"}, "lowest_mixture_of_other_formulas": [{"formula": "CaIn2", "space_group": "P6_3/mmc", "share_of_atoms": 0.45, "formation_energy_eV_per_atom": -0.594, "structure_is_from": "the Materials Project"}, {"formula": "CaMg2Zn9", "space_group": "R-3m", "share_of_atoms": 0.3, "formation_energy_eV_per_atom": -0.221, "structure_is_from": "Alexandria"}, {"formula": "CaMgZn5", "space_group": "Pnma", "share_of_atoms": 0.175, "formation_energy_eV_per_atom": -0.263, "structure_is_from": "Alexandria"}, {"formula": "MgZn2", "space_group": "P6_3/mmc", "share_of_atoms": 0.075, "formation_energy_eV_per_atom": -0.165, "structure_is_from": "the Materials Project"}], "energy_above_that_mixture_meV_per_atom": 97}, "notes_on_the_results": {"notes": ["The formation energy is relative to fcc Ca, hcp Mg, hcp Zn and tetragonal In.", "No lower state came from starting with parallel spins."]}, "run_times": {"relaxation_and_ground_state": ["The learned potential PET-MAD, first guess at the structure, which DFT may not use (10 atoms): 13 s on 4 vCPUs (AMD EPYC).", "r²SCAN single point, 5 runs (10 atoms): from 10 s (128 k-points, light settings) to 18 s (384 k-points) on 4 vCPUs (AMD EPYC), summing to 76 s.", "r²SCAN relaxation, 2 runs (10 atoms): 9 s (196 k-points, 4 steps) and 16 s (384 k-points, 5 steps) on 16 vCPUs (AMD EPYC).", "r²SCAN single point with band energies (10 atoms, 196 k-points, bands at 121 k-points): 16 s on 16 vCPUs (AMD EPYC).", "Together these used 17 vCPU-minutes."]}}